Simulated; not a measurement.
{"formula": "InCrSbO6", "space_group": "P4_2nm", "property": "orbital make-up of the electronic states", "method": {"name": "r²SCAN+U (U = 1 eV on Cr), with Löwdin's projections of the states", "program": "our DFT code", "known_error": "In our tests on eleven compounds of Cr to Ni, VASP's U, which acts on other orbitals than our DFT code's, gave the d states 1 to 9 points more of the valence edge, in one made the lowest empty state another band's, and moved the d states' centre up by up to 0.4 eV and the anion's p down by up to 0.6 in the five where those were compared, while another choice of orbitals often changes a share by 10 to 60% of itself."}, "notes": ["Our DFT code projects the states on free atoms' orbitals, made orthogonal by Löwdin's method, and our own script averages over energy, so counts and shares are approximate.", "A shell's centre is the mean energy of the middle 80% of its filled states, over all its element's atoms, and its marks are the means around their 10% and 90% points. Its count includes its share of the bonds, so a formally empty shell has one too.", "What a shell has below the lowest energy that is counted, as in the 2s bands of N, O and F, is left out, so its count can be short.", "Energies are from the valence-band top, and states are counted down to −12 eV, or −17 for In 5s and Sb 5s. A shell may have gaps between its marks, so its centre is a mean and needn't be a level. Weight in a distant band can pull a mark far out, and the centre too.", "The U lowers the filled states of the shell that it acts on and raises the empty ones, so these figures depend on its size.", "The shares of the highest filled and the lowest empty state are means over any states that are degenerate with them. Those within 0.3 eV can differ, since a flatter band nearby can outweigh that state.", "The rest of the states lies in shells that aren't named, such as most elements' outer s, or in no orbital, as between the atoms. Most metals' empty p shells aren't projected on, so their neighbours' counts and shares take in part of that weight.", "These states are calculated without spin–orbit coupling, which would split In 5p and Sb 5p.", "The remaining notes are on the crystal's structure and ground state.", "r²SCAN+U can choose the wrong magnetic order, or give one to a crystal that really has none."], "caution": "The crystal's structure or ground state is in some doubt; see the notes after the results.", "values": {"filled_shells": {"In 5s": {"electrons_per_atom": 0.5, "centre_eV": -5.46, "lower_mark_eV": -7.0, "upper_mark_eV": -2.6}, "In 5p": {"electrons_per_atom": 0.7, "centre_eV": -3.85, "lower_mark_eV": -5.9, "upper_mark_eV": -1.7}, "Cr 3d": {"electrons_per_atom": 3.9, "centre_eV": -3.04, "lower_mark_eV": -5.6, "upper_mark_eV": -0.5}, "Sb 5s": {"electrons_per_atom": 0.7, "centre_eV": -8.44, "lower_mark_eV": -9.0, "upper_mark_eV": -6.2}, "Sb 5p": {"electrons_per_atom": 1.0, "centre_eV": -5.04, "lower_mark_eV": -6.2, "upper_mark_eV": -2.6}, "O 2p": {"electrons_per_atom": 4.9, "centre_eV": -2.9, "lower_mark_eV": -5.9, "upper_mark_eV": -0.9}}, "shares_within_0.3_eV_of_the_valence_band_top_percent": {"O 2p": 58, "Cr 3d": 37, "Sb 5p": 1, "In 5p": 1, "the rest": 3}, "shares_within_0.3_eV_of_the_conduction_band_bottom_percent": {"Cr 3d": 59, "O 2p": 36, "In 5p": 1, "the rest": 4}, "shares_of_the_highest_filled_state_percent": {"O 2p": 55, "Cr 3d": 41, "Sb 5p": 1, "In 5p": 1, "the rest": 3}, "shares_of_the_lowest_empty_state_percent": {"Cr 3d": 60, "O 2p": 34, "the rest": 6}, "other_spins_edge_below_the_valence_band_top_eV": 0.25, "other_spins_edge_above_the_conduction_band_bottom_eV": 1.88, "top_and_bottom_have_opposite_spins": false}, "structure": {"cell": {"a": 4.653, "c": 9.362}, "sites": [["In", "2a", 0, 0, 0], ["Cr", "2a", 0, 0, 0.3316], ["Sb", "2a", 0, 0, 0.6652], ["O", "4c", 0.1813, 0.1813, 0.4949], ["O", "4c", 0.2006, 0.2006, 0.179], ["O", "4c", 0.2103, 0.2103, 0.8221]], "relaxed_in": "r²SCAN+U (U = 1 eV on Cr)", "starting_structure": "a calculated one from the Alexandria database"}, "ground_state": {"method": "r²SCAN+U", "program": "our DFT code", "energy_above_hull_meV_per_atom": 69, "magnetic_order": "ferromagnetic"}, "notes_on_the_results": {"notes": ["The remaining notes are on the crystal's structure and ground state.", "The electrons with a U may settle in several states, and this is the lowest that a search found in this cell.", "In our tests on oxides of tetravalent or pentavalent Cr, so narrow a gap in r²SCAN with a U was typically a quarter of HSE06's. So it may be several times too narrow, though the only one that we could set against measurement was too wide."]}, "run_times": {"this_property": ["Our DFT code, r²SCAN+U single point with density of states (18 atoms, 147 k-points, 864-point k-mesh for the density of states, spin-polarised): 65 s on 16 vCPUs (AMD EPYC)."]}}